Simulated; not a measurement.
{"formula": "NdBi2O4I", "space_group": "P4/mmm", "property": "point defect", "of": {"defect": "F on O's site"}, "method": {"name": "HSE06 supercell at one k-point, with the atoms held where r²SCAN left them after a search in PBEsol, and corrected for its size", "program": "VASP 6.6.1, with our DFT code for the band gap and the permittivities, and pydefect 0.10.1 for the correction"}, "notes": ["Charges from +1 to −1 were calculated, in a supercell of 64 atoms whose images lie 11.3 Å apart. There, at one mean-value k-point, away from Γ, VASP relaxed ten defect structures with PBEsol, and then, with r²SCAN, the best at each charge that the defect held. A relaxation stops, often at its first step in the second functional, once it is predicted to gain under 4 meV more in the first or 8 meV in the second, and that gain is counted. One that runs out of steps may have up to 50 meV left. The size correction (after Kumagai and Oba) uses a static permittivity of 17 to 37 by axis.", "Only the nearest neighbours are listed, so longer bonds may be left out.", "A shallow level's depth isn't the hybrid's own, since the model takes its mass and permittivity from the study in r²SCAN.", "The remaining notes are on the crystal's structure and ground state.", "Nd is calculated as trivalent, with its 4f electrons held in the core, so their moment and levels are left out. Its PAW file is pslibrary's, regenerated with an added f projector that was set by agreement with VASP.", "The gap in r²SCAN is typically 20 to 30% too narrow, by our tests.", "With spin–orbit coupling a gap in r²SCAN is usually too narrow, so it needn't be nearer the real one than the gap without.", "The ground state's values with spin–orbit coupling are our DFT code's without it, plus the changes that VASP finds in r²SCAN, since our DFT code can't add it with our PAW files that hold 4f electrons in the core."], "caution": "Some of these results are doubtful; see the notes after them.", "values": {"host_band_gap_eV": 2.04, "stable_charges": [1, 0], "further_charges_may_be_stable": true, "transition_levels": [{"charges": "+1/0", "above_valence_band_eV": 2.04, "below_conduction_band_eV": 0.0, "kind": "shallow donor"}]}, "structure": {"cell": {"a": 3.978, "c": 9.744}, "sites": [["Nd", "1a", 0, 0, 0], ["Bi", "2h", 0.5, 0.5, 0.2587], ["O", "4i", 0, 0.5, 0.1499], ["I", "1b", 0, 0, 0.5]], "relaxed_in": "r²SCAN", "starting_structure": "a measured one from the Crystallography Open Database"}, "ground_state": {"method": "r²SCAN", "program": "our DFT code", "energy_above_hull_meV_per_atom": 0, "magnetic_order_without_4f_moments": "none"}, "notes_on_the_results": {"notes": ["VASP then ran HSE06 on two of the defect's structures and on the perfect cell, with the atoms held. Those are the states that were stable in r²SCAN or might become so, and the hybrid hasn't tested any other charge. The valence-band top is the perfect cell's highest level, moved by r²SCAN's step from its k-point to the true top, and the gap of 2.0 eV is HSE06's by our DFT code. These values leave out spin–orbit coupling, which narrows the ground state's gap by 0.34 eV. The 4f electrons of Nd are held in the core, so any band edge, level or trapping that they would bring is left out.", "As the Fermi level rises through the gap, the defect's charge goes from +1 to 0. (+1/0) is shallow: no deeper state of its electron was found, and a hydrogen-like model with a calculated band mass of 0.24 free-electron masses binds it by under 0.01 eV. No negative state was found to be stable in the gap.", "Counting from the valence-band top, the study from r²SCAN's energies, in the same gap, has (+1/0) shallow, under 0.01 eV from the conduction-band bottom by a hydrogen-like model.", "At a charge of +1, it has 2 Bi at 2.45 Å, 2 Nd at 2.54 Å and 5 O at 2.76 to 2.89 Å, where O had 2 Bi at 2.25 Å, 2 Nd at 2.47 Å and 5 O at 2.81 to 2.92 Å.", "In HSE06 some of the charge is in a band at a charge of 0, so that state is left out.", "At a charge of −1 the extra electrons spread widely from each of the search's usual starting structures that settled in PBEsol, whose conduction band lies too low. So four distorted starting structures were relaxed again at a k-point where that band lies 0.63 eV higher. None gave a settled structure with those electrons localised in the gap. A DX centre isn't ruled out.", "These further numbers aren't settled. A state at a charge of 0 isn't counted, since some of the charge is in a band. If it is counted, then by HSE06's own states, at +1 and 0, (+1/0) lies 0.47 eV inside the conduction band. The energy of so spread an electron depends on the cell. At its one k-point, the perfect crystal's lowest empty level lies 0.69 eV above the conduction-band bottom, and the electron gains up to 0.11 eV by exchange with itself.", "The remaining notes are on the crystal's structure and ground state.", "The ground state's band edges weren't searched for again with spin–orbit coupling, so its gap with that may be too wide."], "on_the_method": {"known_error": "Twenty donors' levels were 0.13 eV from measured ones on average, but the eight deeper than 0.1 eV were 0.3 off and the worst 1.2."}}, "run_times": {"this_property": ["Our DFT code, r²SCAN single point, 2 runs (8 atoms): 6 s (64 k-points) and 10 s (256 k-points) on 4 vCPUs (Intel Xeon).", "Our DFT code, HSE06 single point with band energies (8 atoms, 64 k-points, bands at 1 k-point): 30 s on 16 vCPUs (Intel Xeon).", "Our DFT code, r²SCAN single point with band energies (8 atoms, 150 k-points, bands at 4 k-points): 7 s on 4 vCPUs (Intel Xeon).", "Our DFT code, r²SCAN DFPT Γ-point phonons, permittivity and Born charges with their ground state (8 atoms, 100 k-points, 400-point k-mesh for the field's response in a reduced basis, 864-point k-mesh for the sum of the electric susceptibility): 2.0 min on 16 vCPUs (AMD EPYC).", "pydefect, finite-size charge corrections, 10 runs: 2 to 3 s each on 4 vCPUs, summing to 26 s.", "Its runs, timed or not, include those on the perfect crystal, and the semilocal search for the defect's structures."]}}